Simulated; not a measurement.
{"formula": "BaMgIr", "space_group": "P4/nmm", "property": "relaxed structure and formation energy", "method": {"name": "r²SCAN", "program": "our DFT code", "known_error": "On alloys and other crystals with few anions or none in our tests, it missed measured formation enthalpies by 0.05 eV per atom and volumes by 1.5% on average. Its competing phases and elements may have used any of our builds. Put on one zero, their energies agreed within 0.13 meV per atom in nine of ten, but about one magnetic run in fifty ended in another state."}, "notes": ["A learned potential took the relaxation's first steps, and DFT finished it. No distortion of lower symmetry was looked for, except any that an order of spins or orbitals brings, so the crystal may be unstable against one.", "The values with spin–orbit coupling rest on a further run, with no atom moved. All the others leave it out. In our tests on six compounds, our DFT code and VASP differed by 0.01 eV per atom on average in the coupling's effect on the formation energy.", "The hull is built from a list of measured and predicted phases of these elements, in the same method. Most of those were relaxed by a learned potential and then loosely by DFT, which in a few left the potential's cell as it was.", "In our tests the cohesive energies of 22 transition metals missed by 0.4 eV per atom on average, and a compound carries its elements' errors in proportion.", "The states at the Fermi level are averaged over about 0.1 eV.", "The formation energy is relative to bcc Ba, hcp Mg and fcc Ir.", "Our list of phases has no other structure of this formula, so none was compared."], "values": {"formation_energy_eV_per_atom": -0.254, "energy_above_hull_meV_per_atom": 61, "cohesive_energy_eV_per_atom": 3.88, "band_gap_eV": 0.0, "states_at_fermi_level_per_eV_per_atom": 0.53, "unenhanced_sommerfeld_coefficient_mJ_per_K2_per_mol_of_atoms": 1.25, "density_g_per_cm3": 7.73, "volume_Å3_per_atom": 25.34, "magnetic_order": "none", "formation_energy_with_spin_orbit_eV_per_atom": -0.22, "band_gap_with_spin_orbit_eV": 0.0, "states_at_fermi_level_with_spin_orbit_per_eV_per_atom": 0.55, "dimensions_of_bonding": 3, "is_polar": false, "nearest_neighbours_Å": {"Mg–Ir": 2.72, "Ba–Ir": 3.23}, "neighbours": {"Ba": "5 Ir (4 at 3.23 and 1 at 3.79 Å), 4 Mg at 3.50 Å and 4 Ba at 4.07 Å", "Mg": "4 Ir at 2.72 Å, 4 Mg at 3.04 Å and 4 Ba at 3.50 Å [distorted cuboctahedron]", "Ir": "4 Mg at 2.72 Å and 5 Ba (4 at 3.23 and 1 at 3.79 Å)"}, "lowest_mixture_of_other_formulas": [{"formula": "Mg3Ir", "space_group": "P6_3cm", "share_of_atoms": 0.444, "formation_energy_eV_per_atom": -0.35, "structure_is_from": "the Materials Project"}, {"formula": "Ba8Ir7", "space_group": "P-6m2", "share_of_atoms": 0.417, "formation_energy_eV_per_atom": -0.312, "structure_is_from": "our own calculations"}, {"formula": "Ba4Ir", "space_group": "Cmmm", "share_of_atoms": 0.139, "formation_energy_eV_per_atom": -0.211, "structure_is_from": "OQMD"}], "energy_above_that_mixture_meV_per_atom": 61}, "structure": {"origin_choice": 2, "cell": {"a": 4.304, "c": 8.21}, "sites": [["Ba", "2c", 0.25, 0.25, 0.3356], ["Mg", "2a", 0.75, 0.25, 0], ["Ir", "2c", 0.25, 0.25, 0.7973]], "relaxed_in": "r²SCAN", "before_relaxation": {"source": "a calculated one from the Alexandria database", "space_group": "P4/nmm", "origin_choice": 2, "cell": {"a": 4.379, "c": 8.168}, "sites": [["Ba", "2c", 0.25, 0.25, 0.3377], ["Mg", "2a", 0.75, 0.25, 0], ["Ir", "2c", 0.25, 0.25, 0.7975]]}}, "notes_on_the_results": {"notes": ["No lower state came from starting with parallel or opposed spins."]}, "run_times": {"relaxation_and_ground_state": ["The learned potential PET-MAD, first guess at the structure, which DFT may not use (6 atoms): 12 s on 4 vCPUs (AMD EPYC).", "Our DFT code, r²SCAN single point, 11 runs: from 7 s (6 atoms, 192 k-points, light settings) to 24 s (12 atoms, 128 k-points, spin-polarised, light settings) on 4 vCPUs (Intel Xeon), summing to 2.7 min.", "Our DFT code, r²SCAN single point (12 atoms, 96 k-points, spin-polarised, light settings): 14 s on 16 vCPUs (Intel Xeon).", "Our DFT code, r²SCAN relaxation (6 atoms, 294 k-points, 5 steps): 19 s on 4 vCPUs (Intel Xeon).", "Our DFT code, r²SCAN single point with band energies (6 atoms, 294 k-points, bands at 158 k-points): 23 s on 4 vCPUs (Intel Xeon).", "Our DFT code, r²SCAN single point with density of states (6 atoms, 128 k-points, 1,024-point k-mesh for the density of states): 12 s on 4 vCPUs (Intel Xeon).", "Our DFT code, r²SCAN+SOC single point with density of states (6 atoms, 128 k-points, 1,024-point k-mesh for the density of states): 16 s on 16 vCPUs (Intel Xeon).", "Together these used 23 vCPU-minutes."]}}